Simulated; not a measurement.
{"formula": "Au6Ga2Sn", "space_group": "C2/m", "property": "relaxed structure and formation energy", "method": {"name": "r²SCAN", "program": "dft", "known_error": "On alloys and other crystals with few anions or none in our tests, it missed measured formation enthalpies by 0.05 eV per atom and volumes by 1.5% on average. Its competing phases and elements may have used any of our builds. Put on one zero, their energies agreed within 0.13 meV per atom in nine of ten, but about one magnetic run in fifty ended in another state."}, "notes": ["A learned potential took the relaxation's first steps, and DFT finished it. No distortion of lower symmetry was looked for, except any that an order of spins or orbitals brings, so the crystal may be unstable against one.", "The values with spin–orbit coupling rest on a further run, with no atom moved. All the others leave it out.", "The hull is built from a list of measured and predicted phases of these elements, in the same method. Most of those were relaxed by a learned potential and then loosely by DFT, which in a few left the potential's cell as it was.", "In our tests the cohesive energies of 22 transition metals missed by 0.4 eV per atom on average, and a compound carries its elements' errors in proportion.", "The states at the Fermi level are averaged over about 0.1 eV.", "A label such as Au1 counts that element's sites, in the structure's order.", "The formation energy is relative to fcc Au, α-Ga and grey Sn.", "Our list of phases has no other structure of this formula, so none was compared.", "r²SCAN puts grey tin, the reference for Sn, about 0.1 eV per atom too far below white tin, the metal (against the real difference in Mehl et al., arXiv:2010.07168). So a metal's formation energy can be about 0.1 eV too high for each Sn atom, as our fit to measured intermetallics also finds, with a wide scatter. That changes its energy above the hull only where elemental Sn is a competing phase."], "structure": {"cell": {"a": 8.173, "b": 4.613, "c": 9.316, "beta": 100.02}, "sites": [["Au", "4i", 0.098, 0, 0.7138], ["Au", "4i", 0.3511, 0, 0.0883], ["Au", "4i", 0.4079, 0, 0.6217], ["Ga", "4i", 0.2428, 0, 0.3518], ["Sn", "2a", 0, 0, 0]], "relaxed_in": "r²SCAN", "before_relaxation": {"source": "a calculated one from the Alexandria database", "space_group": "C2/m", "cell": {"a": 8.475, "b": 4.641, "c": 9.202, "beta": 100.51}, "sites": [["Au", "4i", 0.106, 0, 0.7108], ["Au", "4i", 0.3457, 0, 0.0857], ["Au", "4i", 0.4133, 0, 0.6245], ["Ga", "4i", 0.2339, 0, 0.3528], ["Sn", "2a", 0, 0, 0]]}}, "values": {"formation_energy_eV_per_atom": -0.077, "energy_above_hull_meV_per_atom": 56, "cohesive_energy_eV_per_atom": 3.35, "band_gap_eV": 0.0, "states_at_fermi_level_per_eV_per_atom": 0.31, "unenhanced_sommerfeld_coefficient_mJ_per_K2_per_mol_of_atoms": 0.74, "density_g_per_cm3": 13.83, "volume_Å3_per_atom": 19.22, "magnetic_order": "none", "formation_energy_with_spin_orbit_eV_per_atom": -0.078, "band_gap_with_spin_orbit_eV": 0.0, "states_at_fermi_level_with_spin_orbit_per_eV_per_atom": 0.32, "dimensions_of_bonding": 3, "is_polar": false, "nearest_neighbours_Å": {"Au–Ga": 2.64, "Au–Sn": 2.8}, "neighbours": {"Au1": "3 Ga (1 at 2.75 and 2 at 2.77 Å), 5 Au (1 at 2.81, 2 at 2.83 and 2 at 2.94 Å) and 1 Sn at 2.91 Å", "Au2": "1 Ga at 2.75 Å, 3 Sn (2 at 2.80 and 1 at 2.84 Å) and 6 Au at 2.94 to 3.17 Å", "Au3": "4 Ga (1 at 2.64, 2 at 2.65 and 1 at 2.82 Å) and 5 Au at 2.81 to 3.05 Å", "Ga": "8 Au at 2.64 to 2.82 Å", "Sn": "8 Au (4 at 2.80, 2 at 2.84 and 2 at 2.91 Å)"}, "shortest_distances_of_other_pairs_Å": {"Ga–Sn": 3.52, "Ga–Ga": 3.58}, "lowest_mixture_of_other_formulas": [{"formula": "Au3Ga2", "space_group": "Pnma", "share_of_atoms": 0.556, "formation_energy_eV_per_atom": -0.187, "structure_is_from": "Alexandria"}, {"formula": "AuSn", "space_group": "P6_3/mmc", "share_of_atoms": 0.222, "formation_energy_eV_per_atom": -0.13, "structure_is_from": "the Materials Project"}, {"formula": "Au", "share_of_atoms": 0.222}], "energy_above_that_mixture_meV_per_atom": 56}, "notes_on_the_results": {"notes": ["No lower state came from starting with parallel spins."]}, "run_times": {"relaxation_and_ground_state": ["The learned potential PET-MAD, first guess at the structure, which DFT may not use (9 atoms): 12 s on 4 vCPUs (Intel Xeon).", "r²SCAN single point, 2 runs (9 atoms): 9 s (50 k-points, spin-polarised) and 9 s (192 k-points, light settings) on 4 vCPUs (AMD EPYC).", "r²SCAN single point, 3 runs (9 atoms): from 6 s (192 k-points, spin-polarised, light settings) to 13 s (540 k-points) on 16 vCPUs (AMD EPYC), summing to 29 s.", "r²SCAN relaxation, 2 runs (9 atoms): 19 s (240 k-points, 7 steps) and 23 s (540 k-points, 6 steps) on 16 vCPUs (AMD EPYC).", "r²SCAN single point with band energies (9 atoms, 288 k-points, bands at 339 k-points): 13 s on 16 vCPUs (AMD EPYC).", "r²SCAN single point with density of states (9 atoms, 144 k-points, 1,152-point k-mesh for the density of states): 13 s on 16 vCPUs (AMD EPYC).", "r²SCAN+SOC single point with density of states (9 atoms, 144 k-points, 1,152-point k-mesh for the density of states): 68 s on 16 vCPUs (AMD EPYC).", "Together these used 46 vCPU-minutes."]}}